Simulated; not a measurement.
{"material": "amorphous SiO₂/largely crystalline HfO₂ with an oxide layer of 75% V and 25% La", "family": "dipole layers between amorphous silica and largely crystalline hafnia", "design": {"dopant": "La", "codopant": "V", "share": 75}, "added_cations_1e14_per_cm2": {"La": 1.81, "V": 5.44}, "method": "Learned potentials made this structure. NEP89 quenched the two films, and PET-MAD relaxed them, and then, with every mass set to 25 u, melted the middle of the stack at 5000 K, held it at 3200 K for 4.5 ps, cooled it to 1400 K in 9 ps and then to 100 K, and relaxed it. r²SCAN at 500 eV (PAW, Γ point, dipole correction) then relaxed it for up to 12 steps, towards 0.12 eV/Å. Atoms tagged 0 stayed where the potentials put them, and those tagged 2 moved as one body. The undoped stacks' and crystalline oxides' values were calculated beforehand in the DFT code, with the same PAW files. A threshold shift is the vacuum step of a blank, which is the same stack with a layer of HfO₂, less this stack's.", "check_against_measurements": "This method missed its check: for six elements, differences between mean shifts were 0.32 V off, where 0.25 was allowed and predicting no change gives 0.44. That supports a large change's direction, and not its size. The other quantities are unchecked. No measured shift was compared for V.", "limits": "There is no silicon channel, gate metal or fixed charge, and the layer was put at the interface by hand. The potentials have no explicit long-range electrostatics. PET-MAD's energies favour large dipoles more than r²SCAN's do, so it probably exaggerates differences between layers. The slab's free faces can set its gap. The melt's height is fixed by an assumed volume for each oxide, which the added thickness mostly repeats.", "note": "This is one small glass. Its step scatters from glass to glass by 0.6 to 1.2 V, depending on the layer, so only the mean of many is a prediction. A state's shares are as the DFT code divides it among the atoms, and another division would give other shares.", "zero_of_the_shifts": "The blank only adds HfO₂ to HfO₂, which should shift nothing, yet its vacuum step lies 0.26 ± 0.05 V from that of the stack with no layer, for an unknown cause. So the zero of these shifts is unsure by about that much, and those from the blank were mostly more negative than the measured ones.", "threshold_shift_of_all_cells_V": {"mean": -0.343, "standard_error": 0.073, "cells": 127, "mean_from_the_stack_with_no_layer": -0.077}, "r2SCAN": {"vacuum_step_hafnia_less_silica_eV": -1.008, "slab_gap_eV": 1.809, "highest_filled_state_shares": {"Si": 0.0, "O": 0.96, "Hf": 0.01, "V": 0.03, "La": 0.0}, "lowest_empty_state_shares": {"Si": 0.0, "O": 0.22, "Hf": 0.03, "V": 0.75, "La": 0.0}, "threshold_shift_V": -0.904, "largest_force_left_eV_per_angstrom": 0.347, "dopants": {"La": {"effective_coordination_number": 4.56, "oxygen_bond_angstrom": 2.422, "share_of_its_oxygens_on_Si": 0.3, "share_of_its_oxygens_on_Hf": 0.3}, "V": {"effective_coordination_number": 4.15, "oxygen_bond_angstrom": 1.749, "share_of_its_oxygens_on_Si": 0.23, "share_of_its_oxygens_on_Hf": 0.58}}, "Si_O_Si_bridges": 44, "oxygens_on_one_Si": 8, "O_O_bonds": 0}, "structure_from_the_learned_potentials": {"cell_angstrom": [10.5, 10.5, 30.0], "elements": "Si Si O O O O Si Si O Si Si Si O O Si O O O O O Si Si Si O Si Si O O Si Si O Si O O O O O Si Si O O O O O O O O O O O Si O Si O O O Si O O O Si O O O O O O O O Si Si O O O O O O O O Hf Hf O Hf Hf O O Hf O O Hf Hf O O O Hf O O O O O O O Hf O O Hf Hf Hf Hf O O Hf Hf O O O Hf Hf O O O O O O Hf O O Hf Hf O O O O Hf O O Hf O O O Hf O Hf O O O O V O O O O O V La O V O O O O O V O O O V O La V", "tags": "01010001011101111101010101100000111011110001101110110101101000011001101012222211222222211221121212121111111222211221222111212212121221111122111111111111111111111111111111", "positions_angstrom": [[0.085, 1.847, 6.406], [1.028, 8.141, 9.434], [5.733, 1.923, 9.068], [1.668, 3.276, 11.751], [9.48, 2.924, 5.774], [9.494, 8.159, 6.345], [8.336, 3.964, 6.401], [9.482, 0.08, 13.626], [6.788, 7.422, 6.116], [2.977, 2.414, 11.393], [5.838, 2.618, 12.573], [1.504, 10.162, 11.925], [6.843, 3.628, 5.827], [3.769, 7.481, 12.177], [5.139, 7.662, 11.318], [3.958, 8.456, 14.873], [5.903, 6.277, 11.429], [10.19, 5.779, 14.552], [8.656, 5.58, 6.297], [8.38, 8.081, 10.927], [0.212, 9.227, 6.697], [0.217, 3.925, 11.494], [4.4, 2.756, 8.673], [9.691, 3.62, 12.769], [8.275, 7.118, 6.777], [8.772, 6.966, 9.829], [1.296, 9.049, 10.757], [4.267, 8.167, 5.334], [3.259, 9.254, 6.084], [3.869, 7.798, 8.452], [1.657, 8.867, 5.973], [5.261, 3.991, 6.088], [2.137, 6.461, 14.204], [8.157, 5.552, 10.368], [10.063, 9.722, 14.862], [4.216, 2.88, 5.462], [6.376, 1.459, 11.577], [6.846, 1.247, 10.053], [7.195, 5.367, 11.687], [3.524, 3.04, 9.986], [1.594, 2.156, 5.856], [10.28, 0.24, 6.209], [2.362, 7.375, 8.88], [4.753, 7.993, 9.789], [0.165, 0.356, 12.501], [8.092, 7.309, 8.398], [8.324, 1.769, 9.673], [2.53, 0.825, 11.403], [6.568, 3.919, 11.926], [3.715, 9.208, 7.655], [9.645, 5.242, 13.151], [8.119, 6.053, 20.937], [5.203, 6.975, 6.013], [8.132, 5.8, 12.949], [8.313, 3.641, 7.982], [8.265, 9.974, 12.708], [7.485, 9.321, 11.454], [0.012, 2.103, 8.007], [10.381, 7.015, 9.627], [4.516, 6.73, 7.453], [3.172, 1.799, 6.133], [5.078, 5.465, 5.388], [3.427, 1.845, 7.744], [0.2, 5.544, 11.894], [10.15, 3.552, 10.035], [3.462, 0.288, 5.577], [4.916, 3.97, 7.7], [7.117, 10.144, 10.087], [9.338, 2.138, 16.951], [9.313, 2.744, 8.875], [1.036, 6.039, 15.431], [0.502, 9.185, 8.315], [6.877, 6.8, 16.524], [4.23, 4.324, 22.853], [1.754, 2.569, 24.611], [4.562, 6.074, 24.665], [9.812, 2.566, 24.665], [1.754, 6.071, 24.612], [4.962, 6.145, 14.914], [6.656, 4.342, 20.49], [3.12, 9.57, 23.138], [7.002, 9.572, 24.609], [5.708, 7.82, 24.239], [0.456, 4.316, 24.24], [4.23, 0.822, 22.854], [1.702, 7.821, 22.652], [0.455, 7.817, 24.239], [8.273, 0.473, 19.143], [7.555, 4.997, 18.619], [0.458, 0.817, 24.241], [8.37, 9.57, 23.138], [0.159, 9.531, 20.979], [2.84, 7.937, 18.996], [9.482, 0.818, 22.853], [9.358, 6.214, 19.251], [6.953, 7.817, 22.652], [8.051, 2.638, 20.556], [1.754, 9.569, 24.611], [8.131, 9.543, 21.07], [7.004, 6.072, 24.612], [5.131, 4.296, 19.152], [5.347, 0.997, 18.953], [4.008, 6.038, 19.368], [4.47, 9.53, 17.091], [3.574, 2.83, 17.406], [6.681, 7.811, 20.507], [1.165, 4.193, 20.554], [3.119, 6.073, 23.138], [5.705, 0.82, 24.24], [4.562, 9.57, 24.665], [7.0, 2.569, 24.61], [5.012, 7.608, 16.603], [4.048, 2.586, 19.432], [9.813, 6.068, 24.663], [1.702, 4.32, 22.655], [3.68, 3.615, 15.025], [8.369, 2.567, 23.139], [8.37, 6.068, 23.138], [4.56, 2.573, 24.666], [5.614, 9.555, 20.597], [0.114, 0.243, 18.86], [5.382, 7.684, 18.749], [9.48, 4.316, 22.854], [2.759, 2.458, 21.005], [3.12, 2.572, 23.138], [6.952, 0.819, 22.654], [0.261, 2.28, 20.678], [5.705, 4.321, 24.241], [9.558, 2.194, 19.027], [6.95, 4.321, 22.655], [5.564, 6.122, 20.78], [1.702, 0.822, 22.653], [9.481, 7.819, 22.851], [4.184, 9.619, 19.102], [2.837, 0.686, 19.01], [0.385, 6.137, 20.612], [1.523, 0.681, 20.529], [2.891, 6.298, 21.05], [4.231, 7.822, 22.851], [9.812, 9.567, 24.664], [6.711, 0.882, 20.476], [0.019, 8.133, 18.963], [1.537, 7.852, 20.532], [2.822, 9.557, 21.006], [6.162, 2.302, 14.093], [9.257, 5.99, 17.157], [1.922, 1.506, 15.84], [9.386, 9.485, 19.697], [8.925, 1.466, 14.307], [8.116, 4.078, 15.659], [5.836, 4.169, 16.537], [8.182, 8.057, 19.157], [6.976, 1.442, 16.409], [1.943, 2.943, 16.736], [4.741, 1.539, 15.74], [4.195, 2.61, 12.431], [2.994, 7.853, 13.67], [1.425, 4.623, 16.149], [2.076, 9.288, 13.216], [1.026, 2.61, 18.068], [5.564, 2.583, 20.905], [9.99, 4.243, 19.289], [4.48, 4.839, 15.864], [6.037, 8.808, 12.002], [3.902, 6.049, 17.213], [1.061, 7.39, 16.294], [7.727, 5.344, 16.88], [2.631, 4.433, 19.3], [0.909, 9.588, 16.631], [8.214, 2.276, 15.693]]}, "structure_after_r2SCAN": {"cell_angstrom": [10.5, 10.5, 30.0], "elements": "Si Si O O O O Si Si O Si Si Si O O Si O O O O O Si Si Si O Si Si O O Si Si O Si O O O O O Si Si O O O O O O O O O O O Si O Si O O O Si O O O Si O O O O O O O O Si Si O O O O O O O O Hf Hf O Hf Hf O O Hf O O Hf Hf O O O Hf O O O O O O O Hf O O Hf Hf Hf Hf O O Hf Hf O O O Hf Hf O O O O O O Hf O O Hf Hf O O O O Hf O O Hf O O O Hf O Hf O O O O V O O O O O V La O V O O O O O V O O O V O La V", "tags": "01010001011101111101010101100000111011110001101110110101101000011001101012222211222222211221121212121111111222211221222111212212121221111122111111111111111111111111111111", "positions_angstrom": [[0.085, 1.847, 6.406], [1.018, 8.134, 9.425], [5.733, 1.923, 9.068], [1.674, 3.382, 11.76], [9.48, 2.924, 5.774], [9.494, 8.159, 6.345], [8.336, 3.964, 6.401], [9.396, 0.098, 13.558], [6.788, 7.422, 6.116], [2.919, 2.463, 11.322], [5.807, 2.616, 12.45], [1.404, 10.261, 11.825], [6.843, 3.628, 5.827], [3.631, 7.502, 11.971], [5.084, 7.661, 11.25], [4.136, 8.53, 14.502], [5.801, 6.25, 11.32], [10.004, 5.926, 14.432], [8.656, 5.58, 6.297], [8.354, 8.039, 10.921], [0.212, 9.227, 6.697], [0.186, 3.95, 11.501], [4.4, 2.756, 8.673], [9.658, 3.633, 12.772], [8.275, 7.118, 6.777], [8.773, 6.948, 9.812], [1.222, 9.056, 10.752], [4.267, 8.167, 5.334], [3.259, 9.254, 6.084], [3.869, 7.798, 8.452], [1.657, 8.867, 5.973], [5.261, 3.991, 6.088], [1.926, 6.794, 14.097], [8.111, 5.529, 10.28], [9.989, 9.746, 14.767], [4.216, 2.88, 5.462], [6.424, 1.412, 11.569], [6.853, 1.212, 10.024], [7.098, 5.345, 11.548], [3.515, 3.122, 9.957], [1.594, 2.156, 5.856], [10.28, 0.24, 6.209], [2.362, 7.375, 8.88], [4.799, 8.061, 9.726], [0.059, 0.422, 12.42], [8.092, 7.309, 8.398], [8.331, 1.728, 9.636], [2.369, 0.921, 11.213], [6.463, 3.887, 11.704], [3.715, 9.208, 7.655], [9.504, 5.263, 13.077], [7.614, 6.062, 20.651], [5.203, 6.975, 6.013], [7.982, 5.756, 12.84], [8.313, 3.641, 7.982], [8.2, 9.953, 12.657], [7.441, 9.279, 11.413], [0.012, 2.103, 8.007], [10.381, 6.996, 9.605], [4.516, 6.73, 7.453], [3.172, 1.799, 6.133], [5.078, 5.465, 5.388], [3.427, 1.845, 7.744], [0.078, 5.57, 11.837], [10.136, 3.533, 10.048], [3.462, 0.288, 5.577], [4.916, 3.97, 7.7], [7.087, 10.104, 10.043], [8.511, 2.407, 16.802], [9.313, 2.744, 8.875], [0.864, 6.159, 15.278], [0.502, 9.185, 8.315], [6.462, 6.771, 16.244], [3.731, 4.323, 22.572], [1.254, 2.568, 24.329], [4.063, 6.073, 24.383], [9.313, 2.566, 24.384], [1.254, 6.07, 24.33], [4.502, 6.018, 14.721], [6.201, 4.355, 20.19], [2.62, 9.57, 22.856], [6.503, 9.572, 24.328], [5.208, 7.819, 23.958], [-0.043, 4.315, 23.959], [3.731, 0.821, 22.572], [1.203, 7.821, 22.371], [-0.044, 7.817, 23.958], [7.798, 0.476, 18.872], [7.126, 4.989, 18.342], [-0.041, 0.816, 23.959], [7.871, 9.569, 22.856], [-0.336, 9.564, 20.718], [2.382, 7.881, 18.806], [8.983, 0.818, 22.571], [8.881, 6.214, 18.953], [6.453, 7.816, 22.371], [7.594, 2.653, 20.276], [1.254, 9.568, 24.329], [7.642, 9.548, 20.785], [6.505, 6.072, 24.331], [4.666, 4.281, 18.887], [4.858, 0.942, 18.637], [3.519, 6.007, 19.105], [3.662, 9.408, 16.829], [3.158, 2.8, 17.099], [6.213, 7.809, 20.222], [0.737, 4.278, 20.276], [2.62, 6.072, 22.857], [5.206, 0.819, 23.959], [4.062, 9.569, 24.383], [6.501, 2.568, 24.328], [4.614, 7.543, 16.366], [3.589, 2.575, 19.151], [9.314, 6.067, 24.381], [1.203, 4.32, 22.373], [3.401, 3.462, 14.689], [7.87, 2.566, 22.857], [7.87, 6.067, 22.856], [4.06, 2.573, 24.384], [5.14, 9.558, 20.35], [-0.365, 0.307, 18.618], [4.942, 7.743, 18.476], [8.981, 4.315, 22.572], [2.325, 2.449, 20.729], [2.62, 2.572, 22.856], [6.453, 0.819, 22.372], [-0.148, 2.354, 20.351], [5.205, 4.321, 23.96], [9.07, 2.26, 18.739], [6.451, 4.321, 22.373], [5.062, 6.134, 20.493], [1.203, 0.822, 22.371], [8.982, 7.818, 22.569], [3.681, 9.595, 18.882], [2.317, 0.672, 18.705], [-0.145, 6.18, 20.355], [1.031, 0.719, 20.257], [2.317, 6.169, 20.767], [3.732, 7.821, 22.57], [9.313, 9.567, 24.383], [6.23, 0.867, 20.185], [-0.416, 8.196, 18.702], [1.027, 7.851, 20.276], [2.342, 9.569, 20.716], [6.127, 2.46, 14.002], [8.864, 6.01, 16.89], [1.686, 1.458, 15.438], [8.898, 9.518, 19.427], [8.731, 1.465, 14.23], [7.685, 4.191, 15.295], [5.421, 4.018, 16.301], [7.733, 8.086, 18.881], [6.59, 1.09, 15.979], [1.576, 2.905, 16.315], [4.346, 1.457, 15.484], [4.173, 2.465, 12.343], [2.951, 8.012, 13.47], [1.35, 4.677, 15.768], [2.141, 9.523, 13.109], [0.477, 2.582, 17.487], [5.106, 2.554, 20.594], [9.599, 4.278, 18.991], [4.047, 4.697, 15.658], [5.997, 8.764, 11.977], [3.527, 6.01, 17.002], [0.851, 7.352, 16.315], [7.354, 5.32, 16.567], [2.161, 4.377, 18.955], [0.778, 9.578, 16.614], [7.63, 2.227, 15.347]]}, "run_times": ["melt and quench of 2 cells with the learned potential PET-MAD, 64 runs (170 atoms): 3,049 to 9,246 s each on 4 vCPUs (AMD EPYC).", "r²SCAN relaxation, 128 runs (170 atoms): 120 to 1,245 s each on 16 vCPUs (AMD EPYC, Intel Xeon).", "HSE06 single point, 4 runs (170 atoms): 857 to 1,393 s each on 16 vCPUs (AMD EPYC, Intel Xeon)."]}